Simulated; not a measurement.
{"formula": "C22H28CoN2O10", "space_group": "P-1", "property": "Bader charges", "method": {"name": "r²SCAN+rVV10, with Bader's analysis of the density", "program": "our DFT code", "known_error": "In our tests on over 100 crystals, our DFT code's and VASP's mean charges of an element differed by 0.01 e in the median, and by about 0.3 e at most, in perchlorates, where our DFT code's match a calculation with all the electrons."}, "notes": ["Sites are numbered by element in the order of the structure's list, and are given only where an element's atoms differ by 0.05 e or more.", "A Bader charge is not an oxidation state: in a salt it's usually smaller, and in an alloy it also counts how the atoms share the space.", "Our own script averages the atoms' charges, and gives any maximum of the density on a bond between two like atoms of a non-metal or metalloid to those atoms.", "The remaining notes are on the crystal's structure and ground state.", "Without a U, the gap in r²SCAN+rVV10 of a compound with moments on an open d shell can be several times too narrow.", "r²SCAN+rVV10 can choose the wrong magnetic order, or give one to a crystal that really has none."], "caution": "The crystal's structure or ground state is in some doubt; see the notes after the results.", "structure": {"cell": {"a": 6.943, "b": 8.822, "c": 10.619, "alpha": 75.82, "beta": 73.65, "gamma": 68.79}, "sites": [["N", "2i", 0.1025, 0.2202, 0.9336], ["H", "2i", 0.022, 0.9173, 0.3833], ["H", "2i", 0.1295, 0.2622, 0.4268], ["H", "2i", 0.1253, 0.7272, 0.7013], ["H", "2i", 0.1714, 0.7335, 0.2104], ["H", "2i", 0.196, -0.0178, 0.54], ["H", "2i", 0.1892, 0.9422, 0.7608], ["H", "2i", 0.2771, 0.4914, 0.3809], ["H", "2i", 0.3376, 0.5785, 0.8697], ["H", "2i", 0.3443, 0.9464, 0.3196], ["H", "2i", 0.3664, 0.9013, 0.8401], ["H", "2i", 0.3896, 0.2532, 0.5836], ["H", "2i", 0.4447, 0.3248, 0.0386], ["H", "2i", 0.4146, 0.6531, 0.5121], ["H", "2i", 0.5101, 0.3393, 0.6633], ["Co", "1a", 0, 0, 0], ["C", "2i", 0.0431, 0.3555, 0.8407], ["C", "2i", 0.0623, 0.6262, 0.718], ["C", "2i", 0.0805, 0.3673, 0.3515], ["C", "2i", 0.1061, 0.6336, 0.2309], ["C", "2i", 0.1279, 0.4883, 0.8149], ["C", "2i", 0.1646, 0.498, 0.3251], ["C", "2i", 0.2415, 0.2149, 0.9998], ["C", "2i", 0.2755, 0.4768, 0.8875], ["C", "2i", 0.293, 0.066, 0.1038], ["C", "2i", 0.3332, 0.3395, 0.9796], ["C", "2i", 0.4628, 0.727, 0.4178], ["O", "2i", 0.1287, 0.0413, 0.6164], ["O", "2i", 0.2139, 0.955, 0.1118], ["O", "2i", 0.2304, 0.8856, 0.8471], ["O", "2i", 0.2969, 0.8794, 0.4054], ["O", "2i", 0.4076, 0.059, 0.1793]], "relaxed_in": "r²SCAN+rVV10", "starting_structure": "a measured one from the Crystallography Open Database"}, "values": {"mean_charges_e": {"N": -1.3, "H": 0.27, "Co": 1.42, "C": 0.28, "O": -1.25}, "charges_of_unlike_sites_e": {"H1": 0.62, "H2": 0.09, "H3": 0.07, "H4": 0.13, "H5": 0.63, "H6": 0.65, "H7": 0.05, "H8": 0.1, "H9": 0.64, "H10": 0.64, "H11": 0.04, "H12": 0.09, "H13": 0.02, "H14": 0.02, "C1": 0.49, "C2": -0.04, "C3": -0.03, "C4": -0.03, "C5": -0.02, "C6": -0.04, "C7": 0.57, "C8": -0.03, "C9": 1.73, "C10": 0.0, "C11": 0.48, "O1": -1.26, "O2": -1.25, "O3": -1.27, "O4": -1.21, "O5": -1.27}, "mean_basin_volumes_Å3": {"N": 13.2, "H": 4.9, "Co": 9.5, "C": 10.0, "O": 16.7}}, "ground_state": {"method": "r²SCAN+rVV10", "program": "our DFT code", "energy_above_hull_meV_per_atom": 142, "magnetic_order": "ferromagnetic", "kind_of_order_is_decided_in_this_method": false}, "notes_on_the_results": {"notes": ["The basins leave out 3% of the cell, where the density is under 0.001 electrons per bohr³.", "The remaining notes are on the crystal's structure and ground state.", "Its volume ends 8% smaller than in the measured structure from which it began. The calculation leaves out thermal and zero-point expansion.", "The magnetic order is undecided, since the lowest states are too close to rank with confidence."]}, "run_times": {"this_property": ["Our DFT code, r²SCAN+rVV10 single point with Bader charges (63 atoms, 72 k-points, spin-polarised): 2.2 min on 16 vCPUs (AMD EPYC)."]}}